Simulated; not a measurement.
{"formula": "HgMn(SeCN)4", "space_group": "I-4", "property": "effective masses", "method": {"name": "r²SCAN without spin–orbit coupling or phonons, as the bare bands' conductivity masses, averaged over each edge's carriers at 300 K", "program": "The DFT code and BoltzTraP2 26.3.1", "known_error": "We have no test on magnets or on bands as narrow as its holes', whose masses depend strongly on the functional, and whose real carriers often hop as small polarons."}, "notes": ["A carrier's mass is the harmonic mean over directions.", "The distance to the next band is the least at one k-point, among the states within 0.1 eV of the edge.", "The masses are averaged over magnetic domains.", "Spin–orbit coupling on its heavy atoms can change the masses markedly.", "The moments are held in their order, which a real crystal may have lost at 300 K. Another order, even of nearly the same energy, can halve or double a heavy mass.", "The remaining notes are on the crystal's structure and ground state.", "r²SCAN can choose the wrong magnetic order, or give one to a crystal that really has none."], "caution": "The crystal's structure or ground state is in some doubt; see the notes after the results.", "structure": {"cell": {"a": 11.47, "c": 4.817}, "sites": [["Hg", "2a", 0, 0, 0], ["Mn", "2c", 0, 0.5, 0.25], ["C", "8g", 0.0728, 0.2792, 0.885], ["N", "8g", 0.0448, 0.361, 0.0123], ["Se", "8g", 0.1184, 0.1555, 0.6852]], "relaxed_in": "r²SCAN", "starting_structure": "a measured one from the Crystallography Open Database"}, "values": {"electron_mass_mₑ": 1.7, "electron_masses_by_direction_mₑ": {"in the ab plane": 1.5, "along c": 2.2}, "electron_density_of_states_mass_mₑ": 1.5, "effective_density_of_conduction_states_at_300_K_per_cm3": 4.6e+19, "distance_to_the_next_conduction_band_of_its_spin_eV": 0.02, "hole_mass_mₑ": 4.3, "hole_masses_by_direction_mₑ": {"in the ab plane": 5.6, "along c": 2.9}, "hole_density_of_states_mass_mₑ": 5.1, "effective_density_of_valence_states_at_300_K_per_cm3": 2.9e+20, "distance_to_the_next_valence_band_of_its_spin_eV": 0.03}, "ground_state": {"method": "r²SCAN", "program": "dft", "energy_above_hull_meV_per_atom": 329, "magnetic_order": "antiferromagnetic"}, "notes_on_the_results": {"notes": ["The magnetic cell is twice as large as the crystal's primitive cell. That folds the bands, so the next band can be the same one, brought from another wavevector.", "The remaining notes are on the crystal's structure and ground state.", "Its volume ends 5% larger than in the measured structure from which it began, which is beyond the usual error.", "Without a U, the gap in r²SCAN of a compound with moments on an open d shell can be several times too narrow."]}, "run_times": {"this_property": ["r²SCAN single point with band energies, 7 runs (28 atoms, 80 k-points, spin-polarised): from 34 s (bands at 1 k-point) to 5.5 min (bands at 320 k-points) on 16 vCPUs (AMD EPYC), summing to 20 min.", "BoltzTraP2, band interpolation and Boltzmann transport (28 atoms, 20 bands, 435 irreducible k-points): 11 s on 4 vCPUs (AMD EPYC).", "Together these used 5.3 vCPU-hours."]}}